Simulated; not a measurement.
{"material": "LaCu5", "structure_type": "space group P6/mmm", "space_group": "P6/mmm (191)", "method": "Plane-wave PAW DFT, on a perfect, fully ordered crystal. r²SCAN, PBEsol and RPBE each relaxed it at 0 K within its space group, and searched its primitive cell for a lower electronic or magnetic state. Each keeps its own lattice. The main method is r²SCAN, whose lattice and moments any further method takes, with no such search. Spin–orbit coupling is left out unless it's named. The linearised Boltzmann equation was solved with harmonic phonons and their couplings from density-functional perturbation theory. It leaves out thermal expansion, anharmonicity, defects, and scattering by other electrons or by spins. A mean resistivity is that of the mean conductivity. A mean free path is the Fermi surface's ρλ over the resistivity, unless it's weighted by the current.", "lab_check": "This method missed its lab check. At room temperature the main method differed from the measured phonon-limited resistivities of 10 compounds by a factor of 1.6 on average (7 too low). Studies of one compound can differ by 70%. It differed from 16 less certain values, most of which include defects' resistance, by a factor of 1.9 on average (15 too low).", "conventional_cell_by_method": {"r²SCAN": {"a_A": 5.154, "c_A": 4.0525}, "PBEsol": {"a_A": 5.1026, "c_A": 4.0333}, "RPBE": {"a_A": 5.2605, "c_A": 4.1639}}, "primitive_cell_in_r²SCAN": {"vectors_A": [[5.154, 0.0, 0.0], [-2.577, 4.4635, 0.0], [0.0, 0.0, 4.0525]], "fractional_sites": [["La", 0.0, 0.0, 0.0], ["Cu", 0.3333, 0.6667, 0.0], ["Cu", 0.6667, 0.3333, 0.0], ["Cu", 0.5, 0.0, 0.5], ["Cu", 0.0, 0.5, 0.5], ["Cu", 0.5, 0.5, 0.5]]}, "doubts": ["Some of these results are doubtful; see the notes after them."], "by_method": {"r²SCAN": {"resistivity_uohm_cm": {"295 K": {"along a": 32.9, "along c": 14.9, "mean": 23.5}, "373 K": {"along a": 41.7, "along c": 18.8, "mean": 29.7}, "673 K": {"along a": 74.4, "along c": 33.2, "mean": 52.6}}, "at_295_K": {"mean_free_path_nm": {"along a": 4.13, "along c": 4.43}, "current_weighted_mean_free_path_nm": {"along a": 5.02, "along c": 4.95}}, "on_the_0_K_Fermi_surface": {"electron_phonon_coupling": 0.518, "transport_coupling": {"along a": 0.506, "along c": 0.603}, "log_mean_phonon_meV": 10.8, "squared_plasma_energy_eV2": {"along a": 17.2, "along c": 45.1}}}, "PBEsol": {"resistivity_uohm_cm": {"295 K": {"along a": 30.2, "along c": 14.3, "mean": 22.0}, "373 K": {"along a": 38.6, "along c": 18.1, "mean": 28.1}, "673 K": {"along a": 70.0, "along c": 32.5, "mean": 50.6}}, "at_295_K": {"mean_free_path_nm": {"along a": 4.54, "along c": 4.69}, "current_weighted_mean_free_path_nm": {"along a": 5.54, "along c": 5.28}}, "on_the_0_K_Fermi_surface": {"electron_phonon_coupling": 0.454, "transport_coupling": {"along a": 0.44, "along c": 0.529}, "log_mean_phonon_meV": 10.7, "squared_plasma_energy_eV2": {"along a": 16.5, "along c": 41.7}}}, "RPBE": {"resistivity_uohm_cm": {"295 K": {"along a": 34.8, "along c": 14.1, "mean": 23.4}, "373 K": {"along a": 44.0, "along c": 17.7, "mean": 29.4}, "673 K": {"along a": 78.2, "along c": 31.1, "mean": 51.9}}, "at_295_K": {"mean_free_path_nm": {"along a": 4.16, "along c": 4.75}, "current_weighted_mean_free_path_nm": {"along a": 4.99, "along c": 5.2}}, "on_the_0_K_Fermi_surface": {"electron_phonon_coupling": 0.501, "transport_coupling": {"along a": 0.504, "along c": 0.564}, "log_mean_phonon_meV": 10.7, "squared_plasma_energy_eV2": {"along a": 15.2, "along c": 41.8}}}, "r²SCAN with spin–orbit coupling": {"resistivity_uohm_cm": {"295 K": {"along a": 34.4, "along c": 15.4, "mean": 24.4}, "373 K": {"along a": 43.5, "along c": 19.4, "mean": 30.8}, "673 K": {"along a": 77.5, "along c": 34.1, "mean": 54.4}}, "at_295_K": {"mean_free_path_nm": {"along a": 4.08, "along c": 4.39}, "current_weighted_mean_free_path_nm": {"along a": 4.97, "along c": 4.89}}, "on_the_0_K_Fermi_surface": {"electron_phonon_coupling": 0.514, "transport_coupling": {"along a": 0.503, "along c": 0.596}, "log_mean_phonon_meV": 10.8, "squared_plasma_energy_eV2": {"along a": 16.3, "along c": 43.0}}}}, "mean_resistivity_at_295_K": {"range_across_methods_as_percent_of_their_mean": 10.0, "over_copper's_in_the_same_functional": {"r²SCAN": 14.2, "PBEsol": 13.6, "RPBE": 12.5, "r²SCAN with spin–orbit coupling": 14.7}}, "convergence_in_r²SCAN_at_295_K": {"meshes": {"electrons": [12, 12, 16], "phonons": [3, 3, 4], "scattering": [12, 12, 16]}, "compared_with": "only a scattering mesh of half the divisions", "largest_change_of_the_resistivity_along_an_axis_percent": 1.0}, "notes_on_the_results": {"doubts": ["In r²SCAN, PBEsol and r²SCAN with spin–orbit coupling the program warned that its phonons hadn't converged with their meshes."]}, "run_times": ["r²SCAN relaxation of the crystal, with a search for lower electronic states, in the DFT code (6 atoms): 60 s on 32 vCPUs (Intel Xeon).", "PBEsol relaxation of the crystal, with a search for lower electronic states, in the DFT code (6 atoms): 58 s on 32 vCPUs (AMD EPYC 9755).", "RPBE relaxation of the crystal, with a search for lower electronic states, in the DFT code (6 atoms): 54 s on 32 vCPUs (AMD EPYC 9755).", "r²SCAN phonons and phonon-limited resistivity, in the DFT code, 2 runs (6 atoms): 629 to 2,831 s each on 32 vCPUs (AMD EPYC, Intel Xeon).", "PBEsol phonons and phonon-limited resistivity, in the DFT code, 2 runs (6 atoms): 998 to 2,623 s each on 32 vCPUs (AMD EPYC, AMD EPYC 9755).", "RPBE phonons and phonon-limited resistivity, in the DFT code, 2 runs (6 atoms): 917 to 1,085 s each on 32 vCPUs (AMD EPYC 9755, Intel Xeon).", "r²SCAN with spin–orbit coupling phonons and phonon-limited resistivity, in the DFT code, 2 runs (6 atoms): 2,924 to 7,330 s each on 32 vCPUs (AMD EPYC, AMD EPYC 9755)."]}